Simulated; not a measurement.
{"formula": "Al2SbP", "space_group": "P-4m2", "property": "electronic permittivity and Born charges", "method": {"name": "HSE06 perturbation theory, with the ions held, on the structure from r²SCAN+rVV10", "program": "dft", "known_error": "In our tests of HSE06 on 19 crystals without moments, the electronic permittivity was typically 2% from the measured one, and at worst 35% too low."}, "notes": ["The indices and the reflectance, at normal incidence, hold well below the gap and above the vibrations, and the polarisability is by Clausius and Mossotti's relation. A single permittivity is a mean over directions, and the single index and the reflectance follow from the mean electronic permittivity. The principal indices are listed lowest first, and the birefringence is their spread.", "Tensors have x along a and y in the plane of a and b, and a Born tensor is that of the atom at its site's listed position, with a row for each direction of the field.", "The structure's stability wasn't tested in HSE06.", "The values leave out spin–orbit coupling.", "The remaining notes are on the crystal's structure and ground state.", "Without spin–orbit coupling, a narrow gap in r²SCAN+rVV10 of a compound of Sb, Te, Hg or Tl can be too wide as well as too narrow.", "With spin–orbit coupling a gap in r²SCAN+rVV10 is usually too narrow, so it needn't be nearer the real one than the gap without."], "caution": "Some of these results are doubtful; see the notes after them.", "values": {"electronic_permittivity": 8.72, "refractive_index": 2.95, "principal_refractive_indices": [2.94, 2.94, 2.982], "birefringence": 0.042, "reflectance_below_the_gap": 0.244, "electronic_polarisability_Å3_per_formula_unit": 16.8, "electronic_permittivity_tensor": [[8.64, 0, 0], [0, 8.64, 0], [0, 0, 8.89]], "born_charges_e": [{"site": "Al", "mean": 2.09, "tensor": [[2.22, 0, 0], [0, 1.91, 0], [0, 0, 2.12]]}, {"site": "Sb", "mean": -1.74, "tensor": [[-1.58, 0, 0], [0, -1.58, 0], [0, 0, -2.06]]}, {"site": "P", "mean": -2.43, "tensor": [[-2.55, 0, 0], [0, -2.55, 0], [0, 0, -2.18]]}]}, "structure": {"cell": {"a": 4.101, "c": 5.823}, "sites": [["Al", "2g", 0, 0.5, 0.2778], ["Sb", "1a", 0, 0, 0], ["P", "1c", 0.5, 0.5, 0.5]], "relaxed_in": "r²SCAN+rVV10", "starting_structure": "a calculated one from the Alexandria database"}, "ground_state": {"method": "r²SCAN+rVV10", "program": "dft", "energy_above_hull_meV_per_atom": 75, "magnetic_order": "none"}, "notes_on_the_results": {"notes": ["Where the gap without exact exchange is narrow or closed, as it is here, HSE06's electronic permittivity can be far off."]}, "run_times": {"this_property": ["HSE06 single point (4 atoms, 96 k-points): 13 s on 16 vCPUs (AMD EPYC).", "HSE06 DFPT permittivity and Born charges with their ground state (4 atoms, 96 k-points, 1,152-point k-mesh for the field's response in a reduced basis, 1,960-point k-mesh for the sum of the electric susceptibility, 18-point k-mesh for the exact exchange in that response): 3.6 min on 16 vCPUs (AMD EPYC).", "Together these used 61 vCPU-minutes."]}}